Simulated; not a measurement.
{"formula": "SrEuZnTe3", "space_group": "Cmcm", "property": "orbital make-up of the electronic states", "method": {"name": "r²SCAN+rVV10, with Löwdin's projections of the states", "program": "our DFT code", "known_error": "In our tests on 61 crystals, our DFT code and VASP agreed within 0.05 eV on a centre and 1 point on a share nine times in ten, but another choice of orbitals often changes a share by 10 to 60% of itself, and typically moves a centre by 0.1 eV, or by 0.3 for an early metal's d and 0.7 for a metal's p."}, "notes": ["Our DFT code projects the states on free atoms' orbitals, made orthogonal by Löwdin's method, and our own script averages over energy, so counts and shares are approximate.", "A shell's centre is the mean energy of the middle 80% of its filled states, over all its element's atoms, and its marks are the means around their 10% and 90% points. Its count includes its share of the bonds, so a formally empty shell has one too.", "In our tests against measurement (in arXiv:1505.05245 and arXiv:2007.11150), r²SCAN put the d states of Zn and Cd 1.6 to 3.2 eV too high.", "Energies are from the valence-band top, and states are counted down to −12 eV, or −17 for Eu 5d, Zn 3d, Te 5s and Te 5p. A shell may have gaps between its marks, so its centre is a mean and needn't be a level. Weight in a distant band can pull a mark far out, and the centre too.", "The shares of the highest filled and the lowest empty state are means over any states that are degenerate with them. Those within 0.3 eV can differ, since a flatter band nearby can outweigh that state.", "The rest of the states lies in shells that aren't named, such as most elements' outer s, or in no orbital, as between the atoms. Most metals' empty p shells aren't projected on, so their neighbours' counts and shares take in part of that weight.", "The empty d shell of Sr is projected on for the shares, and not for the counts.", "The d shells of Sr and Eu are wide enough to take in part of the neighbours' states, so their weight in the filled states can be too high.", "These states are calculated without spin–orbit coupling, which would split Eu 4f and Te 5p, and could mix or swap the make-up of the band edges.", "The remaining notes are on the crystal's structure and ground state.", "r²SCAN can make the volume of a compound of divalent Eu 5% too small.", "r²SCAN puts europium's filled 4f states too high, so the real gap may be much wider than r²SCAN's.", "r²SCAN+rVV10 can choose the wrong magnetic order, or give one to a crystal that really has none."], "caution": "The crystal's structure or ground state is in some doubt; see the notes after the results.", "values": {"filled_shells": {"Eu 5d": {"electrons_per_atom": 1.5, "centre_eV": null, "lower_mark_eV": null, "upper_mark_eV": -2.4}, "Eu 4f": {"electrons_per_atom": 7.0, "centre_eV": -0.17, "lower_mark_eV": -0.2, "upper_mark_eV": -0.1}, "Zn 3d": {"electrons_per_atom": 10.0, "centre_eV": -8.43, "lower_mark_eV": -8.5, "upper_mark_eV": -8.4}, "Te 5s": {"electrons_per_atom": 1.8, "centre_eV": -11.96, "lower_mark_eV": -12.5, "upper_mark_eV": -10.1}, "Te 5p": {"electrons_per_atom": 4.9, "centre_eV": -3.35, "lower_mark_eV": -5.1, "upper_mark_eV": -2.3}}, "shares_within_0.3_eV_of_the_valence_band_top_percent": {"Eu 4f": 98, "Te 5p": 1}, "shares_within_0.3_eV_of_the_conduction_band_bottom_percent": {"Eu 5d": 40, "Sr 4d": 30, "Te 5p": 6, "Eu 4f": 4, "Te 5s": 1, "the rest": 17}, "shares_of_the_highest_filled_state_percent": {"Eu 4f": 91, "Te 5p": 8, "the rest": 1}, "shares_of_the_lowest_empty_state_percent": {"Eu 5d": 44, "Sr 4d": 36, "Te 5p": 4, "Te 5s": 1, "the rest": 15}, "other_spins_edge_below_the_valence_band_top_eV": 1.64, "other_spins_edge_above_the_conduction_band_bottom_eV": 0.21, "top_and_bottom_have_opposite_spins": false}, "structure": {"cell": {"a": 4.427, "b": 14.588, "c": 12.082}, "sites": [["Sr", "4c", 0, 0.2461, 0.25], ["Eu", "4a", 0, 0, 0], ["Zn", "4c", 0, 0.5352, 0.25], ["Te", "4c", 0, 0.9221, 0.25], ["Te", "8f", 0, 0.3528, 0.5779]], "relaxed_in": "r²SCAN+rVV10", "starting_structure": "a calculated one from the Open Quantum Materials Database"}, "ground_state": {"method": "r²SCAN+rVV10", "program": "our DFT code", "energy_above_hull_meV_per_atom": 71, "magnetic_order": "ferromagnetic", "kind_of_order_is_decided_in_this_method": false}, "notes_on_the_results": {"notes": ["Part of Eu 5d lies far down, among the s bands, which pull its lower mark down to −12.0 eV, and can pull its centre too, which comes out at −4.85 eV, so neither is given as a value.", "The remaining notes are on the crystal's structure and ground state.", "The magnetic order is undecided, since the lowest states are too close to rank with confidence."]}, "run_times": {"this_property": ["Our DFT code, r²SCAN+rVV10 single point with density of states, 2 runs (12 atoms, 243 k-points, 845-point k-mesh for the density of states, spin-polarised): 76 s to 1.7 min each on 16 vCPUs (AMD EPYC).", "Of these, the runs added for the analysis of the shells (methods run: r²SCAN+rVV10) used 27 vCPU-minutes.", "Of these, the runs added for the analysis of the band edges (methods run: r²SCAN+rVV10) used 20 vCPU-minutes.", "A calculation may also rest on runs that weren't added for it."]}}